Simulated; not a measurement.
{"formula": "Ba2ICl3", "space_group": "P-4m2", "property": "effective masses", "method": {"name": "r²SCAN+rVV10 without spin–orbit coupling or phonons, as the bare bands' conductivity masses, averaged over each edge's carriers at 300 K", "program": "The DFT code and BoltzTraP2 26.3.1", "known_error": "In our tests against HSE06 with spin–orbit coupling, r²SCAN's mean masses were 8% off for the electrons of 12 semiconductors and 13% off for the holes of nine, which were mostly too light."}, "notes": ["A carrier's mass is the harmonic mean over directions.", "The distance to the next band is the least at one k-point, among the states within 0.1 eV of the edge.", "Spin–orbit coupling on its heavy atoms can change the masses markedly.", "Spin–orbit coupling splits a degenerate valence top, and can make the holes' density-of-states mass lighter.", "The remaining notes are on the crystal's structure and ground state.", "The gap of a halide in r²SCAN+rVV10 is typically 25 to 35% too narrow, by our tests.", "With spin–orbit coupling a gap in r²SCAN+rVV10 is usually too narrow, so it needn't be nearer the real one than the gap without."], "values": {"electron_mass_mₑ": 0.98, "electron_masses_by_direction_mₑ": {"in the ab plane": 0.94, "along c": 1.1}, "electron_density_of_states_mass_mₑ": 1.8, "effective_density_of_conduction_states_at_300_K_per_cm3": 6e+19, "conduction_bottom_at": "Γ", "distance_to_the_next_conduction_band_eV": 0.0, "hole_mass_mₑ": 1.3, "hole_masses_by_direction_mₑ": {"in the ab plane": 0.85, "along c": 30}, "hole_density_of_states_mass_mₑ": 5.3, "effective_density_of_valence_states_at_300_K_per_cm3": 3e+20, "valence_top_at": "M", "distance_to_the_next_valence_band_eV": 0.0}, "structure": {"cell": {"a": 5.344, "c": 7.579}, "sites": [["Ba", "2g", 0, 0.5, 0.2703], ["I", "1a", 0, 0, 0], ["Cl", "1b", 0.5, 0.5, 0], ["Cl", "1c", 0.5, 0.5, 0.5], ["Cl", "1d", 0, 0, 0.5]], "relaxed_in": "r²SCAN+rVV10", "starting_structure": "a calculated one from the Open Quantum Materials Database"}, "ground_state": {"method": "r²SCAN+rVV10", "program": "dft", "energy_above_hull_meV_per_atom": 106, "magnetic_order": "none"}, "notes_on_the_results": {"notes": ["The conduction band comes within 0.02 eV of its bottom at M too.", "Two bands meet at the valence top, to within 5 meV."]}, "run_times": {"this_property": ["r²SCAN+rVV10 single point with band energies, 2 runs (6 atoms, 36 k-points): 10 s (bands at 1 k-point) and 15 s (bands at 39 k-points) on 4 vCPUs (Intel Xeon).", "r²SCAN+rVV10 single point with band energies, 5 runs (6 atoms, 36 k-points): from 10 s (bands at 185 k-points) to 23 s (bands at 320 k-points) on 16 vCPUs (Intel Xeon), summing to 68 s.", "BoltzTraP2, band interpolation and Boltzmann transport (6 atoms, 7 bands, 687 irreducible k-points): 25 s on 4 vCPUs (AMD EPYC).", "Together these used 21 vCPU-minutes."]}}